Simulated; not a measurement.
{"formula": "HfMn2Ge2", "space_group": "I4/mmm", "property": "magnetic ground state among collinear orders", "method": {"name": "r²SCAN", "program": "dft", "known_error": "On metals of V to Ni other than oxides and halides in our tests, it told rightly whether a magnet has a net moment or is an antiferromagnet in 82 of 96, made strong magnets' net moments 14% too large on average, and gave moments to 13 of 22 that have no magnetic order. Its competing phases and elements may have used any of our builds. Put on one zero, their energies agreed within 0.13 meV per atom in nine of ten, but about one magnetic run in fifty ended in another state."}, "notes": ["The moments are spins alone, and a site's is that within a sphere whose radius is about 0.4 of its atom's shortest bond.", "The values with spin–orbit coupling rest on a further run, with no atom moved and the spins started along c. All the others leave it out.", "The polarisation is averaged over about 0.1 eV.", "Moments that are too large can reverse the polarisation's sign, as they do in iron.", "In our tests r²SCAN made most magnetic metals' net moments too large, a few by over half. A weak moment can be several times too large, and even a large one may not be real."], "caution": "Some of these results are doubtful; see the notes after them.", "values": {"magnetic_order": "ferromagnetic", "kind_of_order_is_decided_in_this_method": true, "net_moment_μB_per_formula_unit": 4.91, "magnetisation_T": 0.74, "site_moments_μB": {"Hf": -0.16, "Mn": 2.61, "Ge": -0.07}, "spin_polarisation_at_fermi_level_percent": 6, "with_spin_orbit": {"sizes_of_spin_moments_μB": {"Mn": 2.62}, "net_spin_moment_μB_per_formula_unit": 4.94}, "without_it_on_the_same_k_points": {"sizes_of_spin_moments_μB": {"Mn": 2.62}, "net_spin_moment_μB_per_formula_unit": 4.94}, "list_of_orders": [{"order": "parallel spins", "energy_meV_per_magnetic_atom": 0}, {"order": "spins opposed in none of the Mn–Mn pairs at 2.65 Å and half at 5.47 Å", "energy_meV_per_magnetic_atom": 18.8}, {"order": "spins opposed in none of the Mn–Mn pairs at 2.65 Å and all at 5.47 Å", "energy_meV_per_magnetic_atom": 34}, {"order": "spins opposed in half of the Mn–Mn pairs at 2.65 Å and half at 5.47 Å", "energy_meV_per_magnetic_atom": 53}, {"order": "spins opposed in all of the Mn–Mn pairs at 2.65 Å and none at 5.47 Å", "energy_meV_per_magnetic_atom": 135}]}, "structure": {"cell": {"a": 3.753, "c": 10.94}, "sites": [["Hf", "2a", 0, 0, 0], ["Mn", "4d", 0, 0.5, 0.25], ["Ge", "4e", 0, 0, 0.3901]], "relaxed_in": "r²SCAN", "starting_structure": "a calculated one from the Open Quantum Materials Database"}, "ground_state": {"method": "r²SCAN", "program": "dft", "energy_above_hull_meV_per_atom": 110}, "notes_on_the_results": {"notes": ["By their coarse meshes of k-points, the list's energies can be several meV off.", "This is the lowest state found from 16 collinear starts. The list's distances and energies, per Mn, are from rougher runs with fewer k-points, on the structure relaxed from parallel spins. With the two compared states relaxed and with the full k-points, the best other state of short period (spins opposed in none of the pairs at 2.65 Å and all at 5.47 Å) lies 34 meV per Mn higher. An order that turns over less often, as with two layers up and two down, or unevenly, as with one spin in four, lies closer to parallel spins, at +18.4 meV per Mn with the full k-points, but isn't counted as the best other state. The list leaves out further states, from +73 up."]}}